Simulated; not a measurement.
{"formula": "SiO2", "space_group": "P3_221", "property": "point defect", "of": {"defect": "interstitial Cu"}, "method": {"name": "r²SCAN supercell at one k-point, searched from several starting structures in PBEsol, corrected for its size, and set against HSE06's band edges, with the energies of the states that are stable or nearly so from a larger supercell of 162 atoms", "program": "VASP 6.6.1, with our DFT code for the band edges and the permittivity, and pydefect 0.10.1 for the correction", "known_error": "This sort of defect wasn't checked systematically, but donors' levels deeper than 0.1 eV were 0.4 eV from measured ones on average, and anion vacancies' 0.6 eV; formation energies were 0.5 eV off for Schottky and Frenkel pairs, nearly all in halides, and a like calculation of neutral oxygen vacancies was 0.8 eV off; those tests had no larger supercell."}, "notes": ["Charges from +3 to −1 were calculated, in a supercell of 72 atoms whose images lie 9.8 Å apart. There, at one mean-value k-point, away from Γ, VASP relaxed 18 defect structures with PBEsol, and then, with r²SCAN, the best at each charge that the defect held. A relaxation stops, often at its first step in the second functional, once it is predicted to gain under 4 meV more in the first or 8 meV in the second, and that gain is counted. One that runs out of steps may have up to 50 meV left. The size correction (after Kumagai and Oba) uses a static permittivity of 4.4 to 4.6 by axis.", "The remaining notes are on the crystal's structure and ground state.", "The gap in r²SCAN is typically 20 to 30% too narrow, by our tests."], "values": {"host_band_gap_eV": 7.78, "stable_charges": [2, 1, -1], "transition_levels": [{"charges": "+2/+1", "above_valence_band_eV": 1.34, "below_conduction_band_eV": 6.44}, {"charges": "+1/-1", "above_valence_band_eV": 6.06, "below_conduction_band_eV": 1.72}], "formation_energy_with_fermi_level_at_valence_band_top_eV": {"+2": -2.94, "+1": -1.6, "0": 4.72, "-1": 10.52}, "formation_energy_with_fermi_level_in_mid_gap_eV": 2.29, "growth_for_these_energies": {"favours_the_defect": "most", "chemical_potentials_from_elements_at_0_K_eV": {"Cu": 0.0}, "in_equilibrium_with": ["elemental Cu"]}, "unpaired_electrons": {"+2": 1, "+1": 0, "-1": 0}, "capture_of_a_carrier": {"charge_before": -1, "captures": "hole", "zero_phonon_line_eV": 5.81, "relaxation_energy_eV": null, "mean_phonon_energy_meV": null, "huang_rhys_factor": null, "classical_barrier_to_nonradiative_capture_eV": null, "emission_peak_if_radiative_eV": null, "emission_width_at_300_K_eV": null}}, "structure": {"cell": {"a": 4.923, "c": 5.418}, "sites": [["Si", "3a", 0.4693, 0, "2/3"], ["O", "6c", 0.1448, 0.7315, 0.5483]], "relaxed_in": "r²SCAN", "starting_structure": "a measured one from the Crystallography Open Database"}, "ground_state": {"method": "r²SCAN", "program": "our DFT code", "energy_above_hull_meV_per_atom": 0, "magnetic_order": "none"}, "notes_on_the_results": {"notes": ["Aligned by the mean electrostatic potential, HSE06's valence-band top lies 0.88 eV below r²SCAN's, and its conduction-band bottom 0.30 eV above r²SCAN's, whose gap is 6.60 eV with the supercell's settings. Unless it is said below, a deep level stays put while those edges move, so its depth changes by that edge's shift.", "With r²SCAN, VASP also relaxed the states that are stable or nearly so in a larger supercell, of 162 atoms whose images lie 13.8 Å apart, and corrected them likewise. That changed their energies by +0.02 eV at +2, 0.00 eV at +1, +0.01 eV at 0 and +0.18 eV at −1. The results include those changes, while the structures, the relaxation that follows a capture and any other state's energy are the first cell's. Counting from the valence-band top, the first cell alone gave (+2/+1) at 1.35 eV; (+1/−1) at 5.97 eV.", "The level (+1/−1) takes more than one electron at once (negative U), and there the charge 0 lies 0.26 eV higher.", "At a charge of +1, it has 2 O at 1.90 Å. At a charge of +2, with one unpaired electron and 70% of the atoms' spin on one Cu, it has 4 O at 1.90 to 2.28 Å. At a charge of −1, it has 2 O at 2.11 to 2.39 Å and 1 Si at 2.23 Å, and 2 O atoms have moved 0.8 to 0.9 Å away from it.", "At a charge of −1 the defect can capture a hole from the valence-band top, which frees 5.81 eV. The energy that the atoms then give to phonons is too sensitive to the small forces that were left on the initial structure, so it isn't given, and nor is what follows from it. Any error in HSE06's gap passes into these energies. This capture is at the level (0/−1), 5.81 eV above the valence-band top and 1.97 eV below the conduction-band bottom. That isn't among the levels above, since the state at a charge of 0 misses being stable by 0.26 eV where it comes nearest. In that state, with one unpaired electron and 77% of the atoms' spin on one Cu and two O, it has 4 O at 2.13 to 2.53 Å and 1 Si at 2.32 Å. The hole is taken from its band's edge, though by this method it first traps itself in this crystal, by 0.68 eV, which would lower the zero-phonon line by as much.", "Where Cu has a partly filled d or f shell, its levels are less sure, since r²SCAN misplaces such a shell. At a charge of −1, besides the usual starting structures, one of the structures began with this Cu in the void that it takes at a charge of +1. No such starting structure gave a lower state that holds its charge.", "With the Fermi level less than 1.60 eV above the valence-band top its energy is below zero, so it would form until it had pushed the Fermi level back.", "The size correction reaches 2.0 eV in the first supercell, so the energy at a charge of +2 is less sure. Each charge's spin was chosen in PBEsol, at a k-point that splits degenerate levels, so a higher one may be the true one. Only the nearest neighbours are listed, so longer bonds may be left out. HSE06 often makes so wide a gap too narrow, by a few tenths of an eV or, in the widest, by over 2 eV, so levels may lie further from one edge or both than is given, and one just inside the true gap may be missed. The edges' error also passes into the formation energies of charged states, and of those with a shallow or localised carrier."]}, "run_times": {"this_property": ["Our DFT code, r²SCAN single point (9 atoms, 5×5×5 k-mesh): 3 s on 4 vCPUs (AMD EPYC).", "Our DFT code, HSE06 single point with band energies (9 atoms, 4×4×4 k-mesh, bands at 3 k-points): 11 s on 16 vCPUs (AMD EPYC).", "Our DFT code, r²SCAN single point with band energies (9 atoms, 180 k-points, bands at 4 k-points): 4 s on 4 vCPUs (AMD EPYC).", "Our DFT code, r²SCAN DFPT Γ-point phonons, permittivity and Born charges with their ground state (9 atoms, 5×5×5 k-mesh, 5×5×5 k-mesh for the density and further k-points of its own for the field's response): 11 s on 16 vCPUs (AMD EPYC).", "pydefect, finite-size charge corrections, 24 runs: 2 to 3 s each on 4 vCPUs (AMD EPYC), summing to 55 s.", "Its runs, timed or not, include those on the perfect crystal, and any on an element, but not those behind its hull of competing phases."]}}